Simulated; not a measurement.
{"formula": "K3Sm3ThSe8", "space_group": "R-3m", "property": "refractive index and optical absorption", "method": {"name": "r²SCAN+rVV10 by independent particles, moved to HSE06's gap, without excitons, local fields, phonons or spin–orbit coupling", "program": "our DFT code", "known_error": "We have no test with 4f electrons held in the core, and in our tests on 54 other crystals with direct gaps over 1.2 eV, it missed the refractive index measured below the gap by 3% on average."}, "notes": ["The 4f electrons of Sm are held in the core, so every transition from or to them is missing, and the real crystal can absorb light below these onsets.", "The onsets share the error of HSE06's gap. In our tests on six semiconductors with 4f electrons in the core, HSE06's gap was narrower than the measured one, mostly an edge of absorption, by 0.35 eV on average and by up to 0.6.", "The remaining notes are on the crystal's structure and ground state.", "Sm is calculated as trivalent, with its 4f electrons held in the core, so their moment and levels are left out. Its PAW file is pslibrary's, regenerated with an added f projector that was set by agreement with VASP.", "Sm's empty 4f level may really lie below the conduction band, and narrow the gap.", "The gap in r²SCAN+rVV10 is usually too narrow, unless a real 4f level lies inside it.", "With spin–orbit coupling a gap in r²SCAN+rVV10 is usually too narrow, so it needn't be nearer the real one than the gap without.", "The ground state's values with spin–orbit coupling are our DFT code's without it, plus the changes that VASP finds in r²SCAN, since our DFT code can't add it with our PAW files that hold 4f electrons in the core."], "caution": "Some of these results are doubtful; see the notes after them.", "structure": {"cell": {"a": 8.495, "c": 22.881}, "sites": [["K", "9d", 0.5, 0, 0.5], ["Sm", "9e", 0.5, 0, 0], ["Th", "3a", 0, 0, 0], ["Se", "6c", 0, 0, 0.2632], ["Se", "18h", 0.1662, 0.8338, 0.0696]], "relaxed_in": "r²SCAN+rVV10", "starting_structure": "a calculated one from the Alexandria database"}, "values": {"refractive_index_at_long_wavelengths": 2.29, "electronic_permittivity": 5.25, "refractive_index_at_589_nm": 2.45, "refractive_index_at_589_nm_by_polarisation": {"across c": 2.53, "along c": 2.29}, "birefringence_at_long_wavelengths": 0.174, "birefringence_at_589_nm": 0.24, "abbe_number": null, "onset_of_direct_absorption_at_1_per_μm_eV": 3.16, "onset_above_band_gap_eV": 0.42, "onset_of_direct_absorption_at_10_per_μm_eV": 3.37, "direct_absorption_at_589_nm_per_μm": 0, "efficiency_of_an_ideal_solar_cell_0.5_μm_thick_by_direct_absorption_percent": 2.9}, "ground_state": {"method": "r²SCAN+rVV10", "program": "our DFT code", "energy_above_hull_meV_per_atom": 24, "magnetic_order_without_4f_moments": "none"}, "notes_on_the_results": {"notes": ["Every transition is moved up by 0.44 eV, which makes the least direct gap 2.74 eV, as in HSE06. That is also its band gap.", "The transition across r²SCAN+rVV10's least direct gap, at Γ, is weak: its Kane energy 2|p|²/m is 0.01 eV, as a mean over polarisations (0.02 across c and 0.00 along c). That is summed over the 2 transitions within about 0.03 eV of the lowest. The first transition at that point whose mean Kane energy is 1 eV or more lies 0.50 eV higher.", "Direct absorption that is under 1 per μm, but can still matter in a thick piece, begins at the least direct gap of 2.74 eV.", "Some polarisation reaches 1 per μm at 3.15 eV, and at 3.26 eV all of them do, a spread of 0.12 eV. By axis, it is first reached at 3.15 eV across c and 3.26 eV along c.", "Up to 10 eV, the mean ε₂, smoothed by 0.1 eV, has peaks of 7.8 at 3.9 eV and 8.2 at 6.8 eV.", "The mean index rises by 0.1522 from 656 to 486 nm, for an Abbe number of 9.6, which doesn't count, since the crystal absorbs at or near those wavelengths.", "Sunlight (AM1.5G) offers 3.6 mA/cm² above the band gap of 2.74 eV, of which a film 500 nm thick on a mirror, with no reflection at its front, absorbs 1.3. With only the radiative loss of a perfect absorber with that gap, a film's efficiency would be 2.9%.", "Spin–orbit coupling, which is left out, narrows the least direct gap by an estimated 0.15 eV, and may move the onsets by as much.", "The remaining notes are on the crystal's structure and ground state.", "The ground state's band edges weren't searched for again with spin–orbit coupling, so its gap with that may be too wide."]}, "run_times": {"this_property": ["Our DFT code, HSE06 single point with band energies (15 atoms, 25 k-points, bands at 3 k-points): 2.9 min on 16 vCPUs (Intel Xeon).", "Our DFT code, r²SCAN+rVV10 single point with independent-particle optics (15 atoms, 50 k-points, 210 bands, k·p interpolation between the k-points): 2.1 min on 4 vCPUs (Intel Xeon).", "Our DFT code, r²SCAN+rVV10 single point with independent-particle optics (15 atoms, 50 k-points, 1 k-point for the optics, 57 empty bands): 57 s on 4 vCPUs (Intel Xeon).", "Together these used 59 vCPU-minutes."]}}